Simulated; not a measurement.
{"formula": "Ba5In4Te4S7", "space_group": "Imm2", "property": "the band gap as a Kohn–Sham gap plus an explicit derivative discontinuity", "method": {"name": "the GLLB-SC potential, starting from the crystal as relaxed in r²SCAN+rVV10", "program": "GPAW 26.7.0", "run_in": "GLLB-SC", "in_general": "Kuisma and colleagues' potential (2010) models exact exchange, and jumps when an electron is added. It runs self-consistently on the ground state's structure, in any antiferromagnetic order, without spin–orbit coupling. Against measured gaps (Tran and Blaha's list, 2017), at measured cells, ours err by 0.35 eV without bias for 29 common s–p semiconductors. They average 0.8 eV too high for 19 wide-gap insulators, and 0.9 too low for four copper(I) compounds. GPAW gives the levels and the discontinuity, and our own scripts find the band edges. Any check in JDFTx uses pseudopotentials from an atomic solver of our own, since it can't read GPAW's files."}, "structure": {"cell": {"a": 4.391, "b": 39.104, "c": 7.361}, "sites": [["Ba", "2a", 0, 0, 0], ["Ba", "4d", 0, 0.1134, 0.1506], ["Ba", "4d", 0, 0.1846, 0.6505], ["In", "4d", 0, 0.302, 0.6298], ["In", "4d", 0, 0.4458, 0.0092], ["Te", "4d", 0, 0.0893, 0.6524], ["Te", "4d", 0, 0.2407, 0.0633], ["S", "2b", 0, 0.5, 0.1831], ["S", "4d", 0, 0.3418, 0.8835], ["S", "4d", 0, 0.3474, 0.3977], ["S", "4d", 0, 0.4476, 0.6744]], "relaxed_in": "r²SCAN+rVV10", "starting_structure": "a measured one from the Crystallography Open Database"}, "values": {"band_gap_in_GLLB-SC_in_eV": 2.35, "excess_of_the_least_direct_gap_over_the_band_gap_in_GLLB-SC_in_eV": 0}, "notes_on_the_results": {"notes": ["Band gap in GLLB-SC, by GPAW, on the structure that r²SCAN+rVV10 gave: 2.35 eV, direct, at Γ.", "The Kohn–Sham levels lie 1.66 eV apart, and the derivative discontinuity raises the empty ones by 0.69 eV.", "Band gap in r²SCAN+rVV10 itself, by our DFT code in the ground state: 1.66 eV, direct, at Γ."]}, "run_times": {"this_calculation": ["GPAW, GLLB-SC ground state and band-edge search (20 atoms, 36 k-points): 2.4 h on 16 vCPUs (Intel Xeon)."]}}